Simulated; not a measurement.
{"title": "Electromigration: the electrons' wind on Sc as it jumps into a vacancy of Al2Sc", "method": "Plane-wave PAW DFT, at 570 eV with a Fermi–Dirac smearing of 0.1 eV and no spin–orbit coupling, in a cell of 96 sites at the cold lattice. r²SCAN relaxed this named jump's ends, from shaken starts, and its path, by a nudged elastic band of five images that also tried three routes to the side, and searched its start and top for lower electronic states. Other routes through the crystal weren't searched here. On a spline through that band, and with no further relaxation, 11 images (half of them by symmetry) gave self-consistent Hamiltonians on 4×4×4 k-points, which the program projected on s, p and d orbitals on 2×2×2. The highest energy is that of a parabola through the top three. The wind is from our own script, and not from that program. It sets each Hamiltonian into the infinite crystal, solves for the scattered waves at the Fermi level (broadened by 0.06 eV) to all orders, fills them as a current would with one relaxation time for all, and sums their work on the atom and its yielding neighbours. Between images it interpolates the Hamiltonians by a cubic, and takes more points of that wherever the force peaks. PBEsol, RPBE and LAK take the same path, scaled to each one's own volume of the crystal, and start from the same spin state. This is a jump in the bulk, whereas atoms in a thin line mostly move along its boundaries and faces. LAK's energies aren't given.", "our tests": "From cells of 64 sites to ones of 108 or 125, r²SCAN's K changed by 1 to 11% for the own atoms of Al, Cu and Mo, by 9 µΩ·cm (over half of a value near zero) for Rh's, and by 40% for Ni in NiAl. From about 100 sites to twice as many, it changed by 7% for that jump and by 4% for one of Al in CuAl2. Twice as many images changed it by 2% or less for Mn in Cu and Nb in Al3Nb, by 3 and 12 µΩ·cm (17% and nearly all, of values near zero) for Ir in IrAl and Rh in RhSi, and by 6 to 48% for Co in Cu, Rh, Ir, W and Co2Si, whose electronic state seems to switch on the way. A band of 11 images changed it by at most 5% in five crooked jumps, and twice the broadening raised Mo's by 11%. On unrelaxed jumps in PBEsol, a rough second route through the program's own linear response gave the force at the top within about 15% in Cu and Al and 35% in Mo. The single relaxation time is untested, and matters most where electrons and holes nearly cancel.", "lab check": "This method missed its lab check. Against 14 firmly measured effective charges times resistivities, nearly all in noble or simple metals, the main method had the wrong sign in 1 (sodium, whose cold cell distorted), and erred by a factor of 1.7 on average, with a wrong sign counted as tenfold. Against 14 less certain ones it had the wrong sign in 4, and the factor was 3.3. In transition metals its sign was wrong in 3 of 4. Most measurements include the direct force, and laboratories differ severalfold. We found none for Ru, Mo, Rh, Ir, W or a compound.", "host": {"formula": "Al2Sc", "structure": "C15", "space group": "Fd-3m (227)", "a, b and c in r²SCAN, Å": [7.557, 7.557, 7.557]}, "jump": {"sites": "from the Sc site to another", "length, Å": 3.27, "in units of a, b and c": [0.25, 0.25, 0.25], "its path, in r²SCAN": "With its copies this jump leads through the whole crystal."}, "result": {"about": "K is the current's work over the whole jump, divided by the jump's length, the charge e and the current density. It's negative where the atom is pushed along the electrons' flow, towards the anode, and K over the metal's resistivity is the wind's part of this jump's effective charge Z*. The field's direct force isn't in it. An element's measured Z* combines all the jumps that carry it through the crystal, and a solute's also has the flow of vacancies around it.", "the wind's coefficient K, in µΩ·cm, for a current along the jump": {"r²SCAN": -300, "PBEsol": -316, "RPBE": -308, "LAK": -295}, "K with the Fermi level 0.05 eV lower and higher, in r²SCAN": [-287, -308], "direction": "As calculated, with the current along the jump, the wind pushes it along the electrons' flow in each method, and their range is 7% of their mean. K's real sign may be the opposite, since this method often had the wrong sign against the few, uncertain measurements in transition metals.", "the size of its mean force at 10 MA/cm², in r²SCAN, eV/µm": 0.3, "the highest energy over the start, with no current, eV": {"r²SCAN": 0.94, "PBEsol": 0.9, "RPBE": 0.83}, "rates": {"about": "The common logarithm of (kT/h) exp(−E/kT), per second, for this jump once the vacancy is there, with the highest energy as E. The prefactor is assumed, so it may be a power of ten or two off. In our tests, larger cells changed such barriers by up to 7%, or by up to about 2.5 powers of ten at 105 °C.", "105 °C": {"r²SCAN": 0.4, "PBEsol": 0.9, "RPBE": 1.8}, "400 °C": {"r²SCAN": 6.1, "PBEsol": 6.4, "RPBE": 6.9}}}, "along the path, in r²SCAN": {"the atom's progress along the jump at each image, Å": [0.13, 0.41, 0.7, 1.01, 1.32, 1.64, 1.95, 2.26, 2.57, 2.86, 3.15], "energy at each image, eV": [0.0, 0.11, 0.38, 0.67, 0.87, 0.94, 0.87, 0.67, 0.38, 0.11, 0.0], "K in each stretch between images, µΩ·cm": [-272, -374, -408, -341, -234, -234, -341, -408, -374, -272], "its nearest atoms in r²SCAN, Å": {"at the start": ["1 Al at 3.09", "5 Al at 3.10", "3 Al at 3.15", "3 Al at 3.22", "2 Sc at 3.30", "1 Sc at 3.31"], "at the top": ["2 Al at 2.83", "4 Al at 2.84"]}, "the whole defect's resistivity, µΩ·cm per at.%": {"by our script, with Ziman's formula, along the jump": {"at the start": 29.9, "at the middle image": 39.4}, "at the start, as a mean over directions": {"by that formula": 29.9, "by the program's own solver, in r²SCAN": 27.9}}}, "series": ["The electrons' wind on the host atoms in conductors for wiring"], "structures, in r²SCAN": {"crystal": {"primitive vectors, Å": [[0.0, 3.7787, 3.7787], [3.7787, 0.0, 3.7787], [3.7787, 3.7787, 0.0]], "atoms, Å": ["Sc 3.7787 3.7787 3.7787", "Sc 5.668 5.668 5.668", "Al 0.9447 0.9447 0.9447", "Al 0.9447 2.834 2.834", "Al 2.834 0.9447 2.834", "Al 2.834 2.834 0.9447"], "supercell, in primitive vectors": [[1, 1, 1], [-1, 3, -1], [-1, -1, 3]]}, "the jump's two sites, Å": [[3.7787, 3.7787, 3.7787], [5.668, 5.668, 5.668]], "the atom and its nearest at the start, from its first site": ["Sc 0.073 0.074 0.074", "Al -0.982 0.922 2.858", "Al -0.981 2.857 0.922", "Al 0.923 -0.981 2.858", "Al 0.922 2.858 -0.982", "Al 2.858 -0.981 0.921", "Al 2.858 0.922 -0.981", "Al -2.829 0.947 0.946", "Al 0.947 0.946 -2.828", "Al 0.947 -2.828 0.946", "Al -2.817 -0.931 -0.932", "Al -0.931 -2.817 -0.932", "Al -0.932 -0.932 -2.818", "Sc -1.875 -1.876 1.893", "Sc -1.874 1.893 -1.876", "Sc 1.895 -1.877 -1.877", "Al 0.922 0.922 4.761", "Al 4.76 0.923 0.922", "Al 0.922 4.761 0.921"], "the atom and its nearest at the top, from its first site": ["Sc 0.945 0.945 0.945", "Al -1.06 0.945 2.95", "Al -1.06 2.949 0.945", "Al 2.949 0.945 -1.06", "Al 2.949 -1.06 0.944", "Al 0.944 2.949 -1.061", "Al 0.945 -1.06 2.95", "Al -2.818 0.951 0.951", "Al 4.708 0.938 0.938", "Al 0.952 0.951 -2.819", "Al 0.938 0.938 4.708", "Al 0.951 -2.819 0.952", "Al 0.938 4.708 0.938", "Sc 3.701 3.702 0.047", "Sc 3.7 0.047 3.702", "Sc -1.811 1.843 -1.812", "Sc -1.811 -1.813 1.843", "Sc 0.045 3.702 3.703", "Sc 1.844 -1.813 -1.813"]}, "run_times": ["r²SCAN relaxation of the perfect crystal (6 atoms): 9 s on 8 vCPUs (AMD EPYC).", "r²SCAN relaxations and nudged elastic band in the DFT code (95 atoms): 4,494 s on 16 vCPUs (Intel Xeon).", "r²SCAN single points along a jump, with their models in local orbitals, in the DFT code (95 atoms): 2,237 s on 16 vCPUs (AMD EPYC 9755).", "PBEsol stresses of the perfect crystal, for its volume, in the DFT code (6 atoms): 17 s on 8 vCPUs (AMD EPYC).", "PBEsol single points along a jump, with their models in local orbitals, in the DFT code (95 atoms): 708 s on 16 vCPUs (AMD EPYC).", "RPBE stresses of the perfect crystal, for its volume, in the DFT code (6 atoms): 19 s on 8 vCPUs (AMD EPYC).", "RPBE single points along a jump, with their models in local orbitals, in the DFT code (95 atoms): 715 s on 16 vCPUs (AMD EPYC).", "LAK stresses of the perfect crystal, for its volume, in the DFT code (6 atoms): 20 s on 8 vCPUs (AMD EPYC).", "LAK single points along a jump, with their models in local orbitals, in the DFT code (95 atoms): 2,653 s on 16 vCPUs (Intel Xeon).", "r²SCAN residual resistivity in the DFT code (95 atoms): 143 s on 16 vCPUs (Intel Xeon 6975P-C)."]}